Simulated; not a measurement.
{"formula": "YCoSn2", "space_group": "Immm", "property": "relaxed structure and formation energy", "method": {"name": "r²SCAN", "program": "dft", "known_error": "On alloys and other crystals with few anions or none in our tests, it missed measured formation enthalpies by 0.05 eV per atom and volumes by 1.5% on average. Its competing phases and elements may have used any of our builds. Put on one zero, their energies agreed within 0.13 meV per atom in nine of ten, but about one magnetic run in fifty ended in another state."}, "notes": ["A learned potential took the relaxation's first steps, and DFT finished it. No distortion of lower symmetry was looked for, except any that an order of spins or orbitals brings, so the crystal may be unstable against one.", "The values with spin–orbit coupling rest on a further run, with no atom moved. All the others leave it out.", "The hull is built from a list of measured and predicted phases of these elements, in the same method. Most of those were relaxed by a learned potential and then loosely by DFT, which in a few left the potential's cell as it was.", "In our tests the cohesive energies of 22 transition metals missed by 0.4 eV per atom on average, and a compound carries its elements' errors in proportion.", "The states at the Fermi level are averaged over about 0.1 eV.", "A label such as Y1 counts that element's sites, in the structure's order.", "The formation energy is relative to hcp Y (ferromagnetic in r²SCAN, unlike the real metal; the moments lower that metal by about 40 meV per Y atom), ferromagnetic fcc Co (lower in r²SCAN than its usual form) and grey Sn.", "r²SCAN puts the magnetic metals Cr, Fe and Co too low in energy beside many of their compounds, so one that has been made can seem unstable, most of all where that element is among its competing phases. In our tests, the formation energies of CoSb, Co₂P, Zr₂Co, HfCo₂, FeGe, FeSi and Cr₃Si lay about 0.1 to 0.2 eV per atom above measured ones, but those of Pt's alloys with Cr or Fe (CrPt₃, FePt, FePt₃ and Fe₃Pt) lay about as far below. r²SCAN puts grey tin, the reference for Sn, about 0.1 eV per atom too far below white tin, the metal (against the real difference in Mehl et al., arXiv:2010.07168). So a metal's formation energy can be about 0.1 eV too high for each Sn atom, as our fit to measured intermetallics also finds, with a wide scatter. That changes its energy above the hull only where elemental Sn is a competing phase."], "values": {"formation_energy_eV_per_atom": -0.399, "energy_above_hull_meV_per_atom": 80, "cohesive_energy_eV_per_atom": 4.24, "band_gap_eV": 0.0, "states_at_fermi_level_per_eV_per_atom": 0.41, "unenhanced_sommerfeld_coefficient_mJ_per_K2_per_mol_of_atoms": 0.98, "density_g_per_cm3": 7.47, "volume_Å3_per_atom": 21.41, "magnetic_order": "none", "formation_energy_with_spin_orbit_eV_per_atom": -0.4, "band_gap_with_spin_orbit_eV": 0.0, "states_at_fermi_level_with_spin_orbit_per_eV_per_atom": 0.42, "dimensions_of_bonding": 3, "is_polar": false, "nearest_neighbours_Å": {"Co–Sn": 2.5, "Y–Sn": 3.05, "Y–Co": 3.3}, "neighbours": {"Y1": "4 Co at 3.30 Å and 10 Sn (4 at 3.38, 2 at 3.41 and 4 at 3.64 Å)", "Y2": "9 Sn at 3.05 to 3.39 Å and 6 Co (2 at 3.34 and 4 at 3.37 Å)", "Co": "5 Sn (2 at 2.50, 2 at 2.54 and 1 at 2.72 Å) and 5 Y (2 at 3.30, 1 at 3.34 and 2 at 3.37 Å)", "Sn1": "2 Co at 2.54 Å (133° apart), 5 Sn (1 at 2.87 and 4 at 3.27 Å) and 5 Y (1 at 3.39 and 4 at 3.64 Å)", "Sn2": "2 Co at 2.54 Å, 1 Sn at 2.78 Å and 6 Y (2 at 3.05 and 4 at 3.38 Å)", "Sn3": "3 Co (2 at 2.50 and 1 at 2.72 Å), 5 Sn (1 at 3.09, 2 at 3.23 and 2 at 3.27 Å) and 4 Y (1 at 3.10, 2 at 3.12 and 1 at 3.41 Å)"}, "lowest_mixture_of_other_formulas": [{"formula": "YSn2", "space_group": "Cmcm", "share_of_atoms": 0.75, "formation_energy_eV_per_atom": -0.639, "structure_is_from": "the Materials Project"}, {"formula": "Co", "share_of_atoms": 0.25}], "energy_above_that_mixture_meV_per_atom": 80}, "structure": {"cell": {"a": 4.438, "b": 9.277, "c": 16.638}, "sites": [["Y", "4g", 0, 0.2308, 0], ["Y", "4i", 0, 0, 0.2097], ["Co", "8l", 0, 0.2512, 0.3535], ["Sn", "4i", 0, 0, 0.4137], ["Sn", "4j", 0.5, 0, 0.0835], ["Sn", "8l", 0, 0.3335, 0.1968]], "relaxed_in": "r²SCAN", "before_relaxation": {"source": "a calculated one from the Alexandria database", "space_group": "Immm", "cell": {"a": 4.445, "b": 9.357, "c": 16.774}, "sites": [["Y", "4g", 0, 0.2303, 0], ["Y", "4i", 0, 0, 0.2089], ["Co", "8l", 0, 0.252, 0.3542], ["Sn", "4i", 0, 0, 0.4139], ["Sn", "4j", 0.5, 0, 0.0833], ["Sn", "8l", 0, 0.3343, 0.1975]]}}, "notes_on_the_results": {"notes": ["Another structure of this formula, one from Alexandria in space group Cmcm, lies 1 meV per atom below the crystal, which counts as a tie, and its volume is about 4% smaller.", "No lower state came from starting with parallel or opposed spins."]}, "run_times": {"relaxation_and_ground_state": ["The learned potential PET-OMat, first guess at the structure, which DFT may not use (16 atoms): 7 s on 4 vCPUs (AMD EPYC).", "r²SCAN single point, 3 runs (16 atoms): from 18 s (128 k-points, light settings) to 32 s (45 k-points, spin-polarised) on 4 vCPUs (Intel Xeon), summing to 74 s.", "r²SCAN single point, 9 runs: from 17 s to 75 s (both of those: 16 atoms, 120 k-points, spin-polarised, light settings) on 16 vCPUs (Intel Xeon), summing to 6.1 min.", "r²SCAN relaxation (16 atoms, 135 k-points, 5 steps): 45 s on 16 vCPUs (Intel Xeon).", "r²SCAN single point with band energies (16 atoms, 135 k-points, bands at 123 k-points): 26 s on 16 vCPUs (Intel Xeon).", "r²SCAN single point with density of states (16 atoms, 80 k-points, 640-point k-mesh for the density of states): 58 s on 16 vCPUs (Intel Xeon).", "r²SCAN+SOC single point with density of states (16 atoms, 80 k-points, 640-point k-mesh for the density of states): 65 s on 16 vCPUs (Intel Xeon).", "Together these used 2.6 vCPU-hours."]}}